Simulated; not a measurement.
{"formula": "YTi4Ir5", "space_group": "P4/mmm", "property": "optical response and colour of a metal", "method": {"name": "r²SCAN", "program": "dft", "known_error": "In our tests on 21 metals, its reflectance near 633 nm missed the measured one by 4 percentage points in the median, but by 19 to 28 in copper, TiN and AuAl₂, and in an earlier test by 38 in VN."}, "notes": ["The spectrum is that of independent particles, without local fields or spin–orbit coupling. The free electrons' damping isn't calculated, but taken as 0.1 eV. The transitions between bands are smeared by 0.1 eV, and their lifetimes, which would smooth peaks and dips, are left out.", "A reflectance is a flat surface's at normal incidence, and the colour is that of its mirror reflection in daylight. They and ε are means over polarisations. The film is free-standing and has that mean ε, and the sunlight is AM1.5G. The sphere is far smaller than the wavelength, and a value for a range is a mean over photon energy. The dip is the lowest clear local minimum from 390 to 750 nm, and its place is only rough.", "These are the figures of the magnetic order that is given, and can change much with that order. The plasma energy and colour can be far off if the moments are false.", "The lowest plasmon is taken as the first energy at which ε₁ rises through zero with an ε₂ under 2, or under 5 if that zero is sharp. The strongest peak of energy loss can lie far higher. Over 8 eV ε₁ often grazes zero, so the plasmon can be many eV wide, and another zero could have counted. Its energy hasn't been tested against measurement."], "caution": "The crystal's structure or ground state is in some doubt; see the notes after the results.", "structure": {"cell": {"a": 3.096, "c": 16.588}, "sites": [["Y", "1a", 0, 0, 0], ["Ti", "2g", 0, 0, 0.2164], ["Ti", "2g", 0, 0, 0.4069], ["Ir", "1d", 0.5, 0.5, 0.5], ["Ir", "2h", 0.5, 0.5, 0.1318], ["Ir", "2h", 0.5, 0.5, 0.3159]], "relaxed_in": "r²SCAN", "starting_structure": "a calculated one from the Alexandria database"}, "values": {"unscreened_plasma_energy_of_free_electrons_eV": 3.71, "least_unscreened_plasma_energy_over_polarisations_eV": 1.53, "polarisation_of_plasmon_and_onset": "across c", "lowest_plasmon_eV": 12.21, "interband_onset_eV": null, "reflectance_percent": {"450 nm": 51, "550 nm": 48, "633 nm": 51, "650 nm": 51}, "permittivity_at_633_nm": {"ε1": 7.3, "ε2": 21}, "dip_in_reflectance": {"wavelength_nm": 560, "reflectance_percent": 48}, "interband_ε2": {"0.5 eV": 61, "0.75 eV": 40, "1 eV": 38, "1.25 eV": 28, "1.5 eV": 21, "2 eV": 21, "3 eV": 23, "5 eV": 14}, "colour_CIELAB": {"L*": 75, "a*": 2, "b*": -2, "C*": 3}, "sunlight_absorbed_by_an_opaque_piece_percent": 44, "daylight_through_a_10_nm_film_percent": 22, "width_of_hyperbolic_range_eV": 0.0, "absorption_of_a_small_sphere_in_water_um2_per_um3": {"400 to 700 nm": 9.4, "700 to 1350 nm": 5.3}, "mean_interband_ε2_from_800_to_2500_nm": 35}, "ground_state": {"method": "r²SCAN", "program": "dft", "energy_above_hull_meV_per_atom": 62, "magnetic_order": "ferromagnetic", "kind_of_order_is_decided_in_this_method": false}, "notes_on_the_results": {"notes": ["The free electrons' plasma energy is 3.71 eV (4.4 across c and 1.5 along c). The plasmon is given for light polarised across c, where the crystal conducts best. That polarisation's ε₁ first rises through zero at 1.15 eV, but with an ε₂ of 27 that is too damped to count as a plasmon. The lowest zero that is sharp, or has little loss, is the plasmon at 12.21 eV.", "Up to 8 eV, the mean ε₂ of the transitions between bands has a local peak of 24 at 3.1 eV. For light polarised across c, the ε₂ of the transitions between bands is already over 1 at 0.3 eV, the lowest energy that is looked at, so no onset is given. A clear window, in which it stays under 1 just above the plasmon, is looked for only where the plasmon lies under 5 eV.", "The absorption of a small sphere of it in water has no strong, clear peak between 0.5 and 5 eV, but rises to 37 μm² per μm³ by 5 eV. The sphere's plasmon needs ε₁ near −3.5 and a small ε₂.", "From 0.3 eV, the lowest energy that is looked at, to 1.03 eV, ε₁ is negative for one polarisation and positive for another, and that is the widest of several such stretches. But to count as hyperbolic it has to be larger in size than ε₂ in both, and no such range is 0.05 eV wide. Within that stretch it comes nearest at 0.30 eV, where ε is −200 + 179i across c and 62 + 89i along c.", "The remaining notes are on the crystal's structure and ground state.", "The magnetic order is undecided, since the lowest states are too close to rank with confidence. DFT often gives a metal weak moments that the real one lacks, so this one's may not be real.", "Spin–orbit coupling takes the ground state's largest spin moment from 0.25 to 0.16 μB."]}, "run_times": {"this_property": ["r²SCAN single point with independent-particle optics (10 atoms, 512 k-points, 128-point k-mesh for the optics, 174 bands, k·p interpolation between the k-points, spin-polarised): 5.1 min on 4 vCPUs (Intel Xeon)."]}}